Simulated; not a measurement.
{"formula": "Y5ZnGa2", "space_group": "I4/mcm", "property": "electric field gradients and quadrupole couplings", "method": {"name": "r²SCAN", "program": "dft", "known_error": "In our tests on 74 crystals, 83 quadrupole couplings of various elements lay typically 10% from the measured ones, and within 25% four times in five, though small ones can be far off."}, "notes": ["The gradients are for atoms at rest. Vzz is the tensor's principal value of largest size. A coupling is the size of eQVzz/h, for the isotope's tabulated quadrupole moment Q (Stone, IAEA, INDC(NDS)-0833, 2021). A site's number counts its element's sites in the structure's order."], "caution": "Some of these results are doubtful; see the notes after them.", "structure": {"cell": {"a": 7.554, "c": 14.624}, "sites": [["Y", "4c", 0, 0, 0], ["Y", "16l", 0.1721, 0.6721, 0.1459], ["Zn", "4a", 0, 0, 0.25], ["Ga", "8h", 0.3797, 0.8797, 0]], "relaxed_in": "r²SCAN", "starting_structure": "a calculated one from the Alexandria database"}, "values": {"sites": {"Y1": {"Vzz_1e21_V_per_m2": 10.0, "asymmetry": 0.0}, "Y2": {"Vzz_1e21_V_per_m2": -1.67, "asymmetry": 0.92}, "Zn": {"Vzz_1e21_V_per_m2": -0.23, "asymmetry": 0.0, "isotope": "67Zn", "quadrupole_coupling_size_MHz": 0.676, "highest_NQR_line_MHz": 0.203}, "Ga": {"Vzz_1e21_V_per_m2": 3.3, "asymmetry": 0.62, "Vzz_axis": "at right angles to c (towards a neighbouring Ga)", "isotope": "69Ga", "quadrupole_coupling_size_MHz": 13.6, "highest_NQR_line_MHz": 7.23}}}, "ground_state": {"method": "r²SCAN", "program": "dft", "energy_above_hull_meV_per_atom": 34, "magnetic_order": "none"}, "notes_on_the_results": {"notes": ["By Löwdin's projections, Ga's p orbital along the axis of Vzz holds 0.81 electrons, and the two across it 0.98 each on average. These counts move charge from anions to cations, so they compare only between sites with like neighbours, and to about 0.03 electron. In our tests an imbalance of under 0.2 electron followed the gradient poorly.", "At Y1, Y2 and Zn, a coarser mesh of k-points may change the gradient by up to a quarter, or by 0.04 × 10²¹ V/m² where it is small.", "Where the asymmetry is near 1, Vzz's sign and axis say little."]}, "run_times": {"this_property": ["r²SCAN single point with electric field gradients, 2 runs (16 atoms): 9 s (245 k-points) and 16 s (432 k-points) on 16 vCPUs (AMD EPYC).", "r²SCAN single point (16 atoms, 245 k-points): 16 s on 16 vCPUs (AMD EPYC).", "Together these used 11 vCPU-minutes."]}}